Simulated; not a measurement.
{"formula": "MgPd", "space_group": "Pm-3m", "property": "surface energy and work function", "of": {"face": "(1 1 0)", "termination": "MgPd, with MgPd at 2.23 Å beneath it as cut"}, "method": {"name": "r²SCAN on a slab", "program": "dft", "known_error": "In our r²SCAN tests, work functions were 0.2 eV too low on average and up to 0.7 (37 faces of 16 crystals), and five elements' mean surface energies within 21% of measurement; compounds' are untested."}, "notes": ["The surface stress is rough: in our test on one face of a metal, it went from 0.8 to 1.9 N/m with the mesh and the thickness.", "The cut breaks 28.4 Mg–Pd (2.73 Å), 14.2 Mg–Mg (3.15 Å) and 14.2 Pd–Pd (3.15 Å) bonds per nm², for the two new faces together.", "The slab is bare and stoichiometric. A learned potential (PET-OMat) chose its cut and starting positions, from which r²SCAN relaxed it. A reconstruction may have been missed, and no other thickness was tried."], "structure": {"cell": {"a": 3.155}, "sites": [["Mg", "1a", 0, 0, 0], ["Pd", "1b", 0.5, 0.5, 0.5]], "relaxed_in": "r²SCAN", "starting_structure": "a measured one from the Crystallography Open Database", "slab": {"atoms": 14, "thickness_A": 15.6, "surface_cell": {"a": 3.15, "b": 4.46, "gamma": 90.0}}}, "values": {"surface_energy_J_per_m2": 1.19, "work_function_eV": 4.12, "tensile_surface_stress_averaged_over_directions_N_per_m": 1.5, "outer_atoms_move_out_from_slab_middle_A": {"Mg": 0.1, "Pd": -0.17}}, "ground_state": {"method": "r²SCAN", "program": "dft", "energy_above_hull_meV_per_atom": 0, "magnetic_order": "none"}, "run_times": {"this_property": ["The learned potential PET-OMat, first guess at the structure, which DFT may not use (2 atoms): 9 s on 4 vCPUs (AMD EPYC).", "The learned potential PET-OMat, screening and relaxations of candidate slabs, 3 runs (at most 112 atoms): from 23 s (1 face) to 43 s (7 faces) on 16 vCPUs, summing to 89 s.", "r²SCAN relaxation in a fixed cell (14 atoms, 108 k-points, cell with vacuum, 4 steps): 28 s on 4 vCPUs (Intel Xeon 6975P-C).", "r²SCAN single point, 3 runs: from 15 s (2 atoms, 7,020 k-points) to 69 s (4 atoms, 3,276 k-points) on 4 vCPUs, summing to 2.0 min.", "r²SCAN relaxation in a fixed cell, 4 runs (cell with vacuum, 4 steps): from 8 s (10 atoms, 144 k-points) to 27 s (36 atoms, 45 k-points) on 16 vCPUs (AMD EPYC), summing to 58 s.", "r²SCAN single point, 4 runs: from 14 s (2 atoms, 6,804 k-points) to 56 s (2 atoms, 6,084 k-points) on 4 vCPUs (Intel Xeon), summing to 2.3 min.", "r²SCAN single point, 3 runs (cell with vacuum): from 9 s (18 atoms, 169 k-points) to 57 s (36 atoms, 91 k-points) on 16 vCPUs, summing to 82 s.", "Together these used 81 vCPU-minutes.", "These runs were for 5 cuts of its faces together."]}}